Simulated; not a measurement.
{"material": "La₅Si₃ on N-terminated diamond(001)", "family": "contacts to diamond", "design": {"semiconductor": "diamond", "face": "(001)", "contact": "La5Si3", "termination": "N"}, "name": "La₅Si₃ on N-terminated diamond(001)", "semiconductor": "diamond", "semiconductor_face": "(001)", "contact": "La5Si3", "contact_structure": "relaxed from COD 1531377", "contact_space_group": "I4/mcm", "spin": "none, so any magnetic order is left out", "terminating_element": "N", "segregated_element": null, "method": "Periodic cells of alternating semiconductor and contact, each with two interfaces and its own orientation of the contact, which takes the strain. The learned potential PET-MAD chose each cell's endings and arrangement. Our DFT code then relaxed all but the semiconductor's middle in r²SCAN (PAW, 480 eV). A barrier joins r²SCAN's Fermi level to the bulk's HSE06 band edges through the electrostatic potential in that middle, with spin–orbit coupling in the valence edge. It and the interface energy are means of the cell's two interfaces. The interface energy is against the bulk semiconductor and the strained contact, whose strain energy is the learned potential's, at the chemical potentials given, which are in the middle of any range that is left free, and against the pure element for any added atoms. That with no reservoir has each cell at the potentials that favour it least, of those that the two crystals allow. A relaxation has settled once its forces are under 0.12 eV/Å and the next step promises under 0.03 eV, or once they are under 0.35 eV/Å and two steps have gained under 0.03 eV.", "check_against_measurements": {"summary": "This method failed its comparison with measurements on such contacts. Against published hole barriers of 38 contacts on bare or terminated diamond, it was 0.62 eV off (root mean square), and 0.31 eV too high on average. The difference between two contacts or terminations was 0.66 eV off, which ties with the 0.67 eV of predicting none. Compounds and interface energies are unchecked. That comparison came before terminated faces were made to keep their order, and a rerun of most of those cases was no better. The calculated gap is 5.30 eV, against a measured 5.47 (as quoted by Baumann and Nemanich, Journal of Applied Physics 83, 2072, 1998). So these values are this method's, and aren't known to be a real contact's.", "properties": {}}, "notes": ["with one cell, the barrier is that of the arrangement found, and another search could give a different one", "every interface is clean and at 0 K; the search lets the outer 3 to 4 Å of each crystal mix, which for a reactive metal can take up most or all of the contact, as that may be only 11 Å thick", "the search is short and can miss the lowest arrangement, and the barriers have no image lowering or band bending", "the k-mesh is shifted to leave out the zone's centre, so states at a band's very edge aren't sampled; a negative barrier means that the Fermi level lies in the band, and its size is rough", "VASP supplied the band edges' small steps from the k-mesh to the true extrema, and the spin–orbit shift", "each face has one terminating atom for each of its outer atoms, and the search favoured arrangements that keep that layer on it under the contact"], "electron_barrier_eV": 3.44, "hole_barrier_eV": 1.86, "hse06_band_gap_eV": 5.3, "interface_energy_J_per_m2": 1.67, "interface_energy_with_no_reservoir_J_per_m2": 1.92, "values_are": "means over the cells", "cells_without_a_result": 0, "barrier_standard_error_eV": 0.17, "barrier_standard_error_is": "from the 0.17 eV by which such a contact's cells usually scatter", "chemical_potentials_against_the_elements_eV": {"C": 0.0, "La": -0.54, "Si": -0.9}, "cells": [{"contact_face": "(001)", "contact_strains_percent": [-6.3, -6.3], "area_angstrom2": 57.1, "formula": "C189La20N18Si10", "electron_barrier_eV": 3.44, "hole_barrier_eV": 1.86, "interface_energy_J_per_m2": 1.67, "k_mesh": [4, 4, 1], "largest_force_eV_per_angstrom": 0.279, "relaxation_settled": true, "thickest_mixed_layer_angstrom": 0.0, "contact_atoms": 30, "contact_atoms_over_3.6_angstrom_from_the_semiconductors": 22, "structure_from_the_learned_potential": {"lattice_angstrom": [[7.553, 0.0, 0.0], [0.0, 7.553, 0.0], [-0.874, 3.396, 35.322]], "species": ["La", "La", "Si", "Si", "Si", "Si", "La", "La", "La", "La", "N", "N", "N", "N", "N", "N", "N", "N", "N", "C", "C", "C", "C", "C", "C", "C", "C", "C", "C", "C", "C", "C", "C", "C", "C", "C", "C", "C", "C", "C", "C", "C", "C", "C", "C", "C", "C", "C", "C", "C", "C", "C", "C", "C", "C", "C", "C", "C", "C", "C", "C", "C", "C", "C", "C", "C", "C", "C", "C", "C", "C", "C", "C", "C", "C", "C", "C", "C", "C", "C", "C", "C", "C", "C", "C", "C", "C", "C", "C", "C", "C", "C", "C", "C", "C", "C", "C", "C", "C", "C", "C", "C", "C", "C", "C", "C", "C", "C", "C", "C", "C", "C", "C", "C", "C", "C", "C", "C", "C", "C", "C", "C", "C", "C", "C", "C", "C", "C", "C", "C", "C", "C", "C", "C", "C", "C", "C", "C", "C", "C", "C", "C", "C", "C", "C", "C", "C", "C", "C", "C", "C", "C", "C", "C", "C", "C", "C", "C", "C", "C", "C", "C", "C", "C", "C", "C", "C", "C", "C", "C", "C", "C", "C", "C", "C", "C", "C", "C", "C", "C", "C", "C", "C", "C", "C", "C", "C", "C", "C", "C", "C", "C", "C", "C", "C", "C", "C", "C", "C", "C", "C", "C", "C", "C", "C", "C", "C", "C", "N", "N", "N", "N", "N", "N", "N", "N", "N", "La", "La", "La", "La", "Si", "Si", "Si", "Si", "La", "La", "La", "La", "La", "La", "Si", "Si", "La", "La", "La", "La"], "cartesian_positions_angstrom": [[5.508, 3.365, -15.403], [1.627, 7.026, -15.395], [2.55, 2.4, -14.793], [6.263, 0.454, -14.715], [4.538, 6.26, -14.687], [0.837, 4.151, -14.609], [3.276, 4.439, -12.593], [0.503, 1.732, -12.567], [6.728, 5.87, -12.471], [4.034, 0.997, -12.44], [2.474, 2.527, -10.687], [5.04, 5.016, -10.67], [5.07, 2.501, -10.663], [2.503, 0.022, -10.651], [0.004, -0.002, -10.642], [5.072, 7.498, -10.622], [2.453, 5.061, -10.572], [0.038, 5.004, -10.541], [7.524, 2.542, -10.532], [5.054, 3.767, -9.833], [2.512, 1.262, -9.814], [5.055, 1.248, -9.803], [5.038, 6.269, -9.804], [2.495, 3.778, -9.8], [2.504, 6.314, -9.806], [7.547, 1.259, -9.768], [0.011, 6.281, -9.766], [7.558, 3.777, -9.738], [3.778, 1.262, -8.907], [3.779, 3.767, -8.915], [3.778, 6.295, -8.896], [1.262, 1.254, -8.886], [6.291, 6.282, -8.877], [6.293, 1.251, -8.877], [1.265, 6.311, -8.876], [6.287, 3.773, -8.874], [1.265, 3.773, -8.862], [3.779, 2.513, -8.016], [3.779, 5.03, -8.022], [3.78, 0.003, -8.015], [6.289, 2.515, -7.995], [6.29, 7.544, -8.002], [1.257, 0.0, -7.996], [6.287, 5.029, -7.993], [1.263, 2.512, -8.002], [1.265, 5.04, -7.997], [5.034, 2.512, -7.114], [7.548, 0.005, -7.11], [2.523, 0.0, -7.118], [5.034, -0.002, -7.114], [2.526, 5.033, -7.119], [0.0, 2.514, -7.11], [5.027, 5.034, -7.111], [0.001, 5.03, -7.109], [2.518, 2.517, -7.116], [5.03, 6.294, -6.224], [5.024, 1.256, -6.227], [2.518, 6.293, -6.23], [2.521, 3.775, -6.228], [7.554, 1.26, -6.221], [2.525, 1.259, -6.23], [7.556, 6.293, -6.229], [5.033, 3.773, -6.228], [-0.002, 3.772, -6.222], [6.297, 6.292, -5.344], [3.771, 6.291, -5.338], [1.265, 1.257, -5.34], [3.773, 1.257, -5.333], [6.288, 1.258, -5.344], [1.258, 6.294, -5.338], [3.777, 3.776, -5.338], [6.291, 3.776, -5.335], [1.26, 3.775, -5.339], [3.777, -0.004, -4.448], [6.294, 5.037, -4.449], [1.259, 0.0, -4.449], [1.26, 5.034, -4.449], [6.292, 7.551, -4.451], [3.778, 5.033, -4.448], [3.776, 2.518, -4.448], [1.26, 2.515, -4.45], [6.295, 2.514, -4.452], [0.0, 0.0, -3.561], [0.0, 2.518, -3.561], [0.0, 5.036, -3.561], [2.518, 0.0, -3.561], [2.518, 2.518, -3.561], [2.518, 5.036, -3.561], [5.036, 0.0, -3.561], [5.036, 2.518, -3.561], [5.036, 5.036, -3.561], [0.0, 1.259, -2.67], [0.0, 3.777, -2.67], [0.0, 6.294, -2.67], [2.518, 1.259, -2.67], [2.518, 3.777, -2.67], [2.518, 6.294, -2.67], [5.036, 1.259, -2.67], [5.036, 3.777, -2.67], [5.036, 6.294, -2.67], [1.259, 6.294, -1.78], [1.259, 1.259, -1.78], [1.259, 3.777, -1.78], [3.777, 6.294, -1.78], [3.777, 1.259, -1.78], [3.777, 3.777, -1.78], [6.294, 6.294, -1.78], [6.294, 1.259, -1.78], [6.294, 3.777, -1.78], [1.259, 7.553, -0.89], [1.259, 2.518, -0.89], [1.259, 5.036, -0.89], [3.777, 7.553, -0.89], [3.777, 2.518, -0.89], [3.777, 5.036, -0.89], [6.294, 7.553, -0.89], [6.294, 2.518, -0.89], [6.294, 5.036, -0.89], [2.518, 5.036, 0.0], [2.518, 0.0, 0.0], [2.518, 2.518, 0.0], [5.036, 5.036, 0.0], [5.036, 0.0, 0.0], [5.036, 2.518, 0.0], [7.553, 5.036, 0.0], [7.553, 0.0, 0.0], [7.553, 2.518, 0.0], [2.518, 6.294, 0.89], [2.518, 1.259, 0.89], [2.518, 3.777, 0.89], [5.036, 6.294, 0.89], [5.036, 1.259, 0.89], [5.036, 3.777, 0.89], [7.553, 6.294, 0.89], [7.553, 1.259, 0.89], [7.553, 3.777, 0.89], [3.777, 3.777, 1.78], [3.777, 6.294, 1.78], [3.777, 1.259, 1.78], [6.294, 3.777, 1.78], [6.294, 6.294, 1.78], [6.294, 1.259, 1.78], [1.259, 3.777, 1.78], [1.259, 6.294, 1.78], [1.259, 1.259, 1.78], [3.777, 5.036, 2.67], [3.777, 7.553, 2.67], [3.777, 2.518, 2.67], [6.294, 5.036, 2.67], [6.294, 7.553, 2.67], [6.294, 2.518, 2.67], [1.259, 5.036, 2.67], [1.259, 7.553, 2.67], [1.259, 2.518, 2.67], [5.036, 2.518, 3.561], [5.036, 5.036, 3.561], [5.036, 0.0, 3.561], [7.553, 2.518, 3.561], [7.553, 5.036, 3.561], [7.553, 0.0, 3.561], [2.518, 2.518, 3.561], [2.518, 5.036, 3.561], [2.518, 0.0, 3.561], [0.002, 1.26, 4.447], [5.033, 1.26, 4.445], [2.516, 3.781, 4.446], [2.516, 1.255, 4.447], [7.554, 3.78, 4.45], [5.035, 3.779, 4.45], [2.511, 6.293, 4.449], [7.552, 6.29, 4.45], [5.037, 6.292, 4.449], [6.293, 1.256, 5.332], [3.774, 1.258, 5.329], [1.262, 3.781, 5.335], [1.257, 6.289, 5.342], [6.294, 3.784, 5.34], [6.294, 6.29, 5.337], [1.26, 1.258, 5.337], [3.772, 3.782, 5.334], [3.773, 6.288, 5.332], [3.774, 2.522, 6.214], [6.297, 2.523, 6.213], [1.256, 7.548, 6.226], [1.264, 2.522, 6.22], [6.288, 7.544, 6.219], [3.775, 7.547, 6.216], [6.284, 5.039, 6.245], [1.26, 5.032, 6.242], [3.772, 5.038, 6.237], [5.03, 2.52, 7.084], [0.014, 2.522, 7.094], [5.031, 7.545, 7.1], [2.513, 7.55, 7.104], [7.543, 7.552, 7.103], [2.522, 2.522, 7.108], [7.551, 5.035, 7.122], [2.522, 5.037, 7.13], [5.019, 5.034, 7.14], [5.04, 1.263, 7.966], [7.546, 1.274, 7.991], [2.526, 1.253, 7.997], [5.049, 3.752, 8.028], [2.508, 6.313, 8.031], [0.027, 3.759, 8.028], [7.53, 6.296, 8.03], [2.525, 3.772, 8.043], [5.025, 6.312, 8.062], [3.808, 1.241, 8.755], [6.27, 1.302, 8.762], [6.333, 3.719, 8.796], [1.204, 6.326, 8.848], [1.259, 1.274, 8.863], [1.283, 3.774, 8.875], [6.276, 6.297, 8.894], [3.758, 6.332, 8.892], [3.793, 3.736, 8.914], [2.263, 5.304, 10.673], [7.131, 0.424, 10.692], [2.981, 1.758, 10.787], [5.698, 4.516, 10.82], [5.407, 2.086, 12.829], [7.516, 5.796, 12.909], [1.71, 7.524, 12.94], [3.654, 3.799, 13.014], [0.723, 2.889, 13.623], [4.612, 6.763, 13.63], [2.078, 5.408, 15.252], [3.265, 1.631, 15.215], [5.855, 4.226, 15.203], [7.051, 0.439, 15.178], [4.583, 6.717, 16.775], [0.768, 2.905, 16.774], [2.087, 0.434, 18.334], [3.272, 4.218, 18.29], [5.852, 1.639, 18.362], [7.05, 5.404, 18.332]]}, "structure_relaxed_in_r2scan": {"lattice_angstrom": [[7.553, 0.0, 0.0], [0.0, 7.553, 0.0], [-0.676, 3.223, 35.667]], "species": ["La", "La", "Si", "Si", "Si", "Si", "La", "La", "La", "La", "N", "N", "N", "N", "N", "N", "N", "N", "N", "C", "C", "C", "C", "C", "C", "C", "C", "C", "C", "C", "C", "C", "C", "C", "C", "C", "C", "C", "C", "C", "C", "C", "C", "C", "C", "C", "C", "C", "C", "C", "C", "C", "C", "C", "C", "C", "C", "C", "C", "C", "C", "C", "C", "C", "C", "C", "C", "C", "C", "C", "C", "C", "C", "C", "C", "C", "C", "C", "C", "C", "C", "C", "C", "C", "C", "C", "C", "C", "C", "C", "C", "C", "C", "C", "C", "C", "C", "C", "C", "C", "C", "C", "C", "C", "C", "C", "C", "C", "C", "C", "C", "C", "C", "C", "C", "C", "C", "C", "C", "C", "C", "C", "C", "C", "C", "C", "C", "C", "C", "C", "C", "C", "C", "C", "C", "C", "C", "C", "C", "C", "C", "C", "C", "C", "C", "C", "C", "C", "C", "C", "C", "C", "C", "C", "C", "C", "C", "C", "C", "C", "C", "C", "C", "C", "C", "C", "C", "C", "C", "C", "C", "C", "C", "C", "C", "C", "C", "C", "C", "C", "C", "C", "C", "C", "C", "C", "C", "C", "C", "C", "C", "C", "C", "C", "C", "C", "C", "C", "C", "C", "C", "C", "C", "C", "C", "C", "C", "C", "N", "N", "N", "N", "N", "N", "N", "N", "N", "La", "La", "La", "La", "Si", "Si", "Si", "Si", "La", "La", "La", "La", "La", "La", "Si", "Si", "La", "La", "La", "La"], "cartesian_positions_angstrom": [[5.298, 3.654, -15.42], [1.199, 7.274, -15.42], [2.396, 2.59, -14.874], [5.961, 0.641, -14.835], [4.279, 6.47, -14.842], [0.642, 4.274, -14.842], [2.837, 4.886, -12.761], [0.27, 1.843, -12.685], [6.467, 5.923, -12.472], [3.867, 1.218, -12.431], [2.484, 2.528, -10.676], [5.011, 5.03, -10.678], [5.05, 2.496, -10.658], [2.514, -0.002, -10.651], [0.016, 0.012, -10.653], [5.042, 7.53, -10.644], [2.492, 5.044, -10.54], [0.028, 5.028, -10.605], [7.542, 2.538, -10.551], [5.032, 3.765, -9.862], [2.504, 1.257, -9.83], [5.056, 1.252, -9.82], [5.02, 6.287, -9.832], [2.5, 3.774, -9.81], [2.51, 6.306, -9.804], [7.548, 1.259, -9.796], [0.018, 6.301, -9.812], [7.558, 3.788, -9.8], [3.776, 1.258, -8.907], [3.775, 3.766, -8.916], [3.776, 6.299, -8.899], [1.258, 1.257, -8.893], [6.291, 6.297, -8.906], [6.295, 1.25, -8.894], [1.261, 6.305, -8.888], [6.287, 3.78, -8.909], [1.255, 3.778, -8.881], [3.78, 2.516, -8.024], [3.781, 5.032, -8.026], [3.774, -0.0, -8.017], [6.288, 2.514, -8.02], [6.294, 7.554, -8.013], [1.259, 0.0, -8.007], [6.287, 5.035, -8.025], [1.257, 2.518, -8.01], [1.262, 5.04, -8.006], [5.034, 2.516, -7.122], [7.552, 0.0, -7.115], [2.518, 0.005, -7.116], [5.034, -0.002, -7.123], [2.525, 5.033, -7.12], [-0.004, 2.52, -7.12], [5.036, 5.039, -7.12], [-0.005, 5.036, -7.123], [2.52, 2.515, -7.123], [5.034, 6.298, -6.229], [5.036, 1.256, -6.233], [2.52, 6.294, -6.234], [2.521, 3.774, -6.233], [7.546, 1.26, -6.231], [2.521, 1.261, -6.228], [7.558, 6.294, -6.232], [5.035, 3.775, -6.235], [0.002, 3.778, -6.232], [6.298, 6.293, -5.341], [3.776, 6.293, -5.339], [1.258, 1.259, -5.345], [3.778, 1.258, -5.339], [6.292, 1.259, -5.338], [1.262, 6.296, -5.339], [3.78, 3.777, -5.34], [6.295, 3.781, -5.343], [1.261, 3.776, -5.339], [3.777, -0.001, -4.451], [6.294, 5.035, -4.452], [1.258, 0.003, -4.452], [1.259, 5.036, -4.452], [6.293, 7.552, -4.451], [3.775, 5.035, -4.451], [3.777, 2.517, -4.451], [1.258, 2.514, -4.453], [6.292, 2.521, -4.453], [0.0, 0.0, -3.561], [0.0, 2.518, -3.561], [0.0, 5.036, -3.561], [2.518, 0.0, -3.561], [2.518, 2.518, -3.561], [2.518, 5.036, -3.561], [5.036, 0.0, -3.561], [5.036, 2.518, -3.561], [5.036, 5.036, -3.561], [0.0, 1.259, -2.67], [0.0, 3.777, -2.67], [0.0, 6.294, -2.67], [2.518, 1.259, -2.67], [2.518, 3.777, -2.67], [2.518, 6.294, -2.67], [5.036, 1.259, -2.67], [5.036, 3.777, -2.67], [5.036, 6.294, -2.67], [1.259, 6.294, -1.78], [1.259, 1.259, -1.78], [1.259, 3.777, -1.78], [3.777, 6.294, -1.78], [3.777, 1.259, -1.78], [3.777, 3.777, -1.78], [6.294, 6.294, -1.78], [6.294, 1.259, -1.78], [6.294, 3.777, -1.78], [1.259, 7.553, -0.89], [1.259, 2.518, -0.89], [1.259, 5.036, -0.89], [3.777, 7.553, -0.89], [3.777, 2.518, -0.89], [3.777, 5.036, -0.89], [6.294, 7.553, -0.89], [6.294, 2.518, -0.89], [6.294, 5.036, -0.89], [2.518, 5.036, 0.0], [2.518, 0.0, 0.0], [2.518, 2.518, 0.0], [5.036, 5.036, 0.0], [5.036, 0.0, 0.0], [5.036, 2.518, 0.0], [7.553, 5.036, 0.0], [7.553, 0.0, 0.0], [7.553, 2.518, 0.0], [2.518, 6.294, 0.89], [2.518, 1.259, 0.89], [2.518, 3.777, 0.89], [5.036, 6.294, 0.89], [5.036, 1.259, 0.89], [5.036, 3.777, 0.89], [7.553, 6.294, 0.89], [7.553, 1.259, 0.89], [7.553, 3.777, 0.89], [3.777, 3.777, 1.78], [3.777, 6.294, 1.78], [3.777, 1.259, 1.78], [6.294, 3.777, 1.78], [6.294, 6.294, 1.78], [6.294, 1.259, 1.78], [1.259, 3.777, 1.78], [1.259, 6.294, 1.78], [1.259, 1.259, 1.78], [3.777, 5.036, 2.67], [3.777, 7.553, 2.67], [3.777, 2.518, 2.67], [6.294, 5.036, 2.67], [6.294, 7.553, 2.67], [6.294, 2.518, 2.67], [1.259, 5.036, 2.67], [1.259, 7.553, 2.67], [1.259, 2.518, 2.67], [5.036, 2.518, 3.561], [5.036, 5.036, 3.561], [5.036, 0.0, 3.561], [7.553, 2.518, 3.561], [7.553, 5.036, 3.561], [7.553, 0.0, 3.561], [2.518, 2.518, 3.561], [2.518, 5.036, 3.561], [2.518, 0.0, 3.561], [-0.002, 1.258, 4.452], [5.035, 1.258, 4.453], [2.522, 3.779, 4.454], [2.519, 1.255, 4.453], [7.551, 3.778, 4.453], [5.034, 3.777, 4.454], [2.517, 6.294, 4.455], [7.555, 6.292, 4.455], [5.036, 6.292, 4.456], [6.294, 1.255, 5.343], [3.778, 1.255, 5.342], [1.261, 3.778, 5.335], [1.26, 6.291, 5.343], [6.293, 3.781, 5.344], [6.296, 6.292, 5.346], [1.258, 1.258, 5.337], [3.778, 3.78, 5.345], [3.777, 6.292, 5.345], [3.774, 2.516, 6.229], [6.298, 2.519, 6.229], [1.257, 7.55, 6.232], [1.266, 2.519, 6.227], [6.298, 7.546, 6.241], [3.775, 7.547, 6.239], [6.297, 5.037, 6.248], [1.265, 5.032, 6.236], [3.773, 5.039, 6.248], [5.034, 2.519, 7.101], [0.016, 2.522, 7.109], [5.043, 7.544, 7.124], [2.508, 7.553, 7.112], [7.555, 7.55, 7.127], [2.519, 2.518, 7.118], [7.565, 5.034, 7.121], [2.516, 5.037, 7.134], [5.029, 5.037, 7.138], [5.046, 1.264, 8.015], [7.557, 1.278, 8.032], [2.52, 1.252, 8.016], [5.036, 3.76, 8.034], [2.516, 6.316, 8.04], [0.015, 3.77, 8.029], [7.546, 6.28, 8.055], [2.52, 3.765, 8.051], [5.024, 6.296, 8.084], [3.799, 1.243, 8.772], [6.283, 1.293, 8.822], [6.306, 3.754, 8.762], [1.24, 6.31, 8.86], [1.27, 1.272, 8.871], [1.264, 3.774, 8.87], [6.289, 6.27, 8.9], [3.756, 6.316, 8.88], [3.788, 3.747, 8.896], [2.464, 5.149, 10.651], [7.174, 0.2, 10.695], [3.086, 1.564, 10.895], [6.121, 4.138, 10.975], [5.512, 1.926, 13.057], [7.722, 5.572, 13.059], [1.892, 7.259, 13.053], [3.828, 3.68, 13.094], [0.954, 2.495, 13.641], [4.904, 6.568, 13.641], [2.21, 5.253, 15.364], [3.335, 1.478, 15.378], [6.007, 4.13, 15.359], [7.059, 0.399, 15.35], [4.641, 6.619, 16.943], [0.857, 2.837, 16.943], [2.156, 0.432, 18.525], [3.275, 4.187, 18.524], [5.979, 1.488, 18.532], [7.051, 5.314, 18.51]]}}], "notes_on_the_results": {"notes": ["the search could add or remove atoms at the chemical potentials given, as if from a reservoir, and the interface energy includes what that gained; had the two crystals been their only source, with pure elements left over, the same cells would give 1.92 J/m², or less if those elements reacted in turn"]}, "run_times": ["structure search with the learned potential PET-MAD (237 atoms): 1,883 s on 16 vCPUs (AMD EPYC).", "r²SCAN relaxation in our DFT code (237 atoms): 604 s on 16 vCPUs (AMD EPYC).", "r²SCAN single point in our DFT code (237 atoms): 569 s on 16 vCPUs (AMD EPYC)."]}